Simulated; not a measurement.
{"formula": "BaSrCuS3", "space_group": "Cmcm", "property": "magnetic ground state among collinear orders", "method": {"name": "r²SCAN+rVV10", "program": "dft", "known_error": "On metals with no moment on V to Ni or in an f shell in our tests, it told rightly whether a magnet has a net moment or is an antiferromagnet in 4 of 7, gave moments to 7 of 18 that have no magnetic order, and made weak magnets' moments several times too large. Its competing phases and elements may have used any of our builds. Put on one zero, their energies agreed within 0.13 meV per atom in nine of ten, but about one magnetic run in fifty ended in another state."}, "notes": ["The moments are spins alone, and a site's is that within a sphere whose radius is about 0.4 of its atom's shortest bond.", "A label such as S1 counts that element's sites, in the structure's order."], "caution": "Some of these results are doubtful; see the notes after them.", "structure": {"cell": {"a": 4.152, "b": 12.881, "c": 11.277}, "sites": [["Ba", "4c", 0, 0.2571, 0.25], ["Sr", "4a", 0, 0, 0], ["Cu", "4c", 0, 0.5376, 0.25], ["S", "4c", 0, 0.9495, 0.25], ["S", "8f", 0, 0.3551, 0.5846]], "relaxed_in": "r²SCAN+rVV10", "starting_structure": "a calculated one from the Alexandria database"}, "values": {"magnetic_order": "antiferromagnetic", "kind_of_order_is_decided_in_this_method": true, "net_moment_μB_per_formula_unit": 0.0, "site_moments_μB": {"Cu": [0.21, -0.21], "S1": [0.08, -0.08], "S2": [0.06, -0.06]}, "list_of_orders": [{"order": "parallel spins (0.3 μB on Cu)", "energy_meV_per_magnetic_atom": 0}, {"order": "the ground state's order (spins opposed in none of the Cu–Cu pairs at 4.14 Å, all at 5.64 Å and none at 6.92 Å)", "energy_meV_per_magnetic_atom": 0.9}, {"order": "spins opposed in none of the Cu–Cu pairs at 4.14 Å, half at 5.64 Å and none at 6.92 Å", "energy_meV_per_magnetic_atom": 2.4}, {"order": "spins opposed in none of the Cu–Cu pairs at 4.14 Å, none at 5.64 Å and all at 6.92 Å", "energy_meV_per_magnetic_atom": 2.5}, {"order": "spins opposed in all of the Cu–Cu pairs at 4.14 Å, half at 5.64 Å and half at 6.92 Å", "energy_meV_per_magnetic_atom": 5.7}]}, "ground_state": {"method": "r²SCAN+rVV10", "program": "dft", "energy_above_hull_meV_per_atom": 108}, "notes_on_the_results": {"notes": ["By their coarse meshes of k-points, the list's energies can be several meV off.", "Spins are parallel out to 4.15 Å, and opposed in all of the Cu–Cu pairs at 5.72 Å and in none at 6.77 Å. The spins form alternating (001) layers, 5.6 Å apart. DFT often gives a metal weak moments that the real one lacks, so this one's may not be real.", "This is the lowest state found from ten collinear starts. The list's distances and energies, per Cu, are from rougher runs with fewer k-points, on the structure relaxed from parallel spins. With the two compared states relaxed and with the full k-points, this state lies 7.8 meV per Cu below parallel spins. The list leaves out further states, from +3.6 up."]}}